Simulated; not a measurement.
{"formula": "CaMoO4", "space_group": "I4_1/a", "property": "the optical frequencies, with the atoms that move in each", "method": {"name": "lattice dynamics at Γ, starting from the crystal as relaxed in r²SCAN+D3", "program": "our DFT code", "run_in": "r²SCAN+D3", "as_run": ["Our DFT code calculated the vibrations at Γ by perturbation theory in r²SCAN+D3, for the relaxed crystal."], "in_general": "The harmonic frequencies at the zone centre of the primitive cell are calculated in the ground state's own method and magnetic order, for a metal or an insulator. They leave out the longitudinal shift, anharmonicity and the rest of the zone, so they can't show that a crystal is stable. Against 15 or more crystals' measurements, r²SCAN's and HSE06's highest frequency was typically 2 or 3% off, more if soft. Our DFT code gives the force constants, or VASP the forces on displaced atoms, from which our own scripts take them. The scripts impose the crystal's symmetry and the acoustic sum rule, and find the modes."}, "notes": ["Our DFT code calculated the vibrations at Γ by perturbation theory in r²SCAN+D3, for the relaxed crystal."], "values": {"lowest_optical_vibration_at_Γ_in_cm⁻¹": 113, "highest_vibration_at_Γ_without_the_longitudinal_shift_in_cm⁻¹": 898}, "structure": {"origin_choice": 2, "cell": {"a": 5.204, "c": 11.318}, "sites": [["Ca", "4a", 0, 0.25, 0.125], ["Mo", "4b", 0, 0.25, 0.625], ["O", "16f", 0.1524, 0.0073, 0.7101]], "relaxed_in": "r²SCAN+D3", "starting_structure": "a measured one from the Crystallography Open Database"}, "notes_on_the_results": {"notes": ["Optical vibrations at Γ in cm⁻¹, each with the element that has the largest share of its kinetic energy: 113 (72% Mo), 150 (×2, 62% Mo), 151 (×2, 95% O), 197 (61% Ca), 198 (×2, 84% Ca), 213 (×2, 75% Ca), 217 (100% O), 225 (92% Ca), 249 (79% O), 267 (100% O), 282 (×2, 87% O), 320 (×2, 86% O), 326 (100% O), 334 (95% O), 401 (96% O), 410 (×2, 94% O), 436 (100% O), 436 (96% O), 780 (83% O), 800 (×2, 78% O), 802 (×2, 80% O), 853 (78% O), 896 (100% O), 898 (100% O). In a polar crystal these are the transverse frequencies.", "Each element's frequency in cm⁻¹, if one of its atoms moved in every primitive cell, all in step, with the other atoms held, as a root mean square over sites and directions: Ca 205, Mo 395 and O 513. The root mean square of all the frequencies at Γ, with the three acoustic ones as zero, is 457 cm⁻¹."]}, "run_times": {"this_calculation": ["Our DFT code, r²SCAN+D3 DFPT Γ-point phonons with their ground state (12 atoms, 75 k-points): 49 s on 16 vCPUs (Intel Xeon)."]}}